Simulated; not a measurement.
{"formula": "RbZnBP2O8", "space_group": "P-1", "property": "Seebeck coefficient against doping and temperature", "of": {"carriers": "holes"}, "method": {"name": "Boltzmann equation at a constant relaxation time, on HSE06's bands with spin–orbit coupling, as our own script fitted them to its levels and r²SCAN's", "program": "The DFT code and BoltzTraP2 26.3.1", "known_error": "In our only tests with gaps over 1 eV in r²SCAN, on three oxides and TiCoSb, whose gaps reach 2.2 eV, it fell short of all 14 measured coefficients, typically by a third."}, "notes": ["BoltzTraP2 interpolated the bands from 166 k-points that symmetry leaves distinct, and misses further points near the edges by about 2 meV.", "Each mass is that of one parabolic band with as many holes and the same conductivity or Seebeck coefficient.", "The values without an axis are for grains of all orientations side by side. In so low a symmetry the axes are the conductivity's principal ones, which are found anew at each doping and temperature.", "While one sign of carrier conducts, the coefficient depends on how the relaxation time changes with energy, and not on its length. The second set of values has scattering in proportion to the density of states, which in doped crystals missed measurements by more, nearly always falling short, and sometimes had the wrong sign.", "Doping only moves the Fermi level in the static crystal's bands, which is crude at 10²¹ per cm³. Phonon drag and polarons are left out, and whether the crystal can be so doped or so heated isn't calculated.", "The remaining notes are on the crystal's structure and ground state.", "The gap in r²SCAN is typically 20 to 30% too narrow, by our tests."], "caution": "Some of these results are doubtful; see the notes after them.", "structure": {"cell": {"a": 7.46, "b": 7.632, "c": 7.855, "alpha": 118.78, "beta": 101.7, "gamma": 103.62}, "sites": [["Rb", "2i", 0.229, 0.3367, 0.0852], ["Zn", "2i", 0.3016, 0.7058, 0.7585], ["B", "2i", 0.2016, 0.9251, 0.4314], ["P", "2i", 0.0499, 0.2211, 0.4158], ["P", "2i", 0.465, 0.8877, 0.2234], ["O", "2i", 0.0519, 0.7515, 0.4225], ["O", "2i", 0.0935, 0.818, 0.7797], ["O", "2i", 0.095, 0.0127, 0.3353], ["O", "2i", 0.2379, 0.4206, 0.5201], ["O", "2i", 0.3036, 0.8139, 0.3005], ["O", "2i", 0.3356, 0.0967, 0.6467], ["O", "2i", 0.4118, 0.6993, 0.0009], ["O", "2i", 0.4808, 0.1006, 0.2484]], "relaxed_in": "r²SCAN", "starting_structure": "a measured one from the Crystallography Open Database"}, "values": {"net_doping_per_cm3": [1e+18, 1e+19, 1e+20, 1e+21], "seebeck_coefficient_microvolt_per_K": {"300 K": [783, 585, 386, 190], "600 K": [852, 654, 456, 259], "900 K": [889, 691, 492, 295]}, "seebeck_coefficient_with_scattering_by_density_of_states_microvolt_per_K": {"300 K": [767, 568, 372, 186], "600 K": [849, 651, 453, 258], "900 K": [892, 694, 496, 299]}, "seebeck_coefficient_by_axis_microvolt_per_K": {"best conducting": {"300 K": [770, 571, 372, 171], "600 K": [832, 634, 436, 246], "900 K": [900, 702, 504, 308]}, "second": {"300 K": [755, 557, 358, 162], "600 K": [891, 692, 493, 286], "900 K": [890, 691, 493, 294]}, "third": {"300 K": [863, 664, 466, 268], "600 K": [839, 640, 442, 246], "900 K": [870, 671, 473, 273]}}, "conductivity_over_relaxation_time_1e18_per_ohm_m_s": {"300 K": [0.0013, 0.013, 0.13, 1.2], "600 K": [0.00096, 0.0096, 0.096, 0.92], "900 K": [0.00083, 0.0083, 0.082, 0.81]}, "conductivity_over_relaxation_time_by_axis_1e18_per_ohm_m_s": {"best conducting": {"300 K": [0.002, 0.019, 0.19, 1.7], "600 K": [0.0012, 0.012, 0.12, 1.1], "900 K": [0.001, 0.01, 0.1, 0.99]}, "second": {"300 K": [0.0013, 0.013, 0.12, 1.0], "600 K": [0.00092, 0.0092, 0.092, 0.93], "900 K": [0.00086, 0.0086, 0.086, 0.84]}, "third": {"300 K": [0.00077, 0.0077, 0.078, 0.81], "600 K": [0.00078, 0.0078, 0.077, 0.72], "900 K": [0.00062, 0.0062, 0.062, 0.59]}}, "fermi_level_below_the_valence_band_top_eV": {"300 K": [-0.19, -0.13, -0.07, 0.0], "600 K": [-0.42, -0.3, -0.18, -0.06], "900 K": [-0.67, -0.49, -0.31, -0.12]}, "conductivity_mass_in_electron_masses": {"300 K": [21, 21, 21, 24], "600 K": [29, 29, 29, 31], "900 K": [34, 34, 34, 35]}, "seebeck_mass_in_electron_masses": {"300 K": [9.4, 9.4, 9.4, 8.8], "600 K": [8.1, 8.1, 8.0, 7.9], "900 K": [7.1, 7.1, 7.1, 7.0]}, "highest_power_factor_over_relaxation_time_1e10_W_per_m_K2_s": {"300 K": 4.3, "600 K": 6.2, "900 K": 7.0}, "doping_at_that_power_factor_per_cm3": {"300 K": 1e+21, "600 K": 1e+21, "900 K": 1e+21}, "seebeck_coefficient_at_that_power_factor_microvolt_per_K": {"300 K": 190, "600 K": 259, "900 K": 295}, "gap_of_these_bands_eV": 6.99}, "ground_state": {"method": "r²SCAN", "program": "dft", "energy_above_hull_meV_per_atom": 0, "magnetic_order": "none"}, "notes_on_the_results": {"notes": ["The holes are so heavy that they may hop rather than move in bands, which the calculation assumes.", "The bands are r²SCAN's, corrected by a fit to HSE06's own levels at 40 k-points. Near the edges the fit misses a point that is left out of it by about 5 meV, on average.", "The bands have a gap of 6.99 eV, against a gap of 5.75 eV in r²SCAN with spin–orbit coupling.", "Within 0.3 eV of their top, the valence bands have maxima at the zone-boundary point k = (0, 0, 0.5) (one valley), at the zone-boundary point k = (0.5, 0, 0) (one valley, 0.06 eV lower), at the zone-boundary point k = (0.5, −0.5, 0.5) (one valley, 0.12 eV lower), at the zone-boundary point k = (0.5, 0, −0.5) (one valley, 0.23 eV lower) and further off at other points. Here k is in the reciprocal axes of the conventional cell. Valleys with a barrier of under 15 meV between them count as one.", "The highest power factor is sought among the dopings of 10¹⁷ to 10²¹ per cm³ that give the coefficient the carriers' own sign, and leave the Fermi level within 0.5 eV of the gap. At 300, 600 and 900 K it is still rising at one of those limits."]}, "run_times": {"this_property": ["r²SCAN+SOC single point with band energies, 7 runs (26 atoms, 3×3×3 k-mesh): from 15 s (bands at 12 k-points) to 65 s (bands at 63 k-points) on 16 vCPUs, summing to 4.7 min.", "Gaussian-process model of a hybrid's correction to the bands, 3 runs: 1 to 3 s each on 4 vCPUs (AMD EPYC), summing to 6 s.", "HSE06+SOC single point with band energies, 4 runs (26 atoms, 18 k-points, light settings): from 69 s (bands at 6 k-points) to 2.8 min (bands at 9 k-points) on 32 vCPUs, summing to 8.8 min.", "BoltzTraP2, band interpolation and Boltzmann transport (26 atoms, 13 bands, 166 irreducible k-points): 8 s on 4 vCPUs (AMD EPYC).", "BoltzTraP2, band interpolation and search for valleys (26 atoms, 13 bands, 166 irreducible k-points): 4 s on 4 vCPUs (AMD EPYC).", "Together these used 6.0 vCPU-hours."]}}